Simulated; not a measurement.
{"formula": "RbNa2BO3", "space_group": "Pmmn", "property": "Seebeck coefficient against doping and temperature", "of": {"carriers": "holes"}, "method": {"name": "Boltzmann equation at a constant relaxation time, on HSE06's bands with spin–orbit coupling, as our own script fitted them to its levels and r²SCAN's", "program": "The DFT code and BoltzTraP2 26.3.1", "known_error": "In our only tests with gaps over 1 eV in r²SCAN, on three oxides and TiCoSb, whose gaps reach 2.2 eV, it fell short of all 14 measured coefficients, typically by a third."}, "notes": ["BoltzTraP2 interpolated the bands from 146 k-points that symmetry leaves distinct, and misses further points near the edges by about 1 meV.", "Each mass is that of one parabolic band with as many holes and the same conductivity or Seebeck coefficient.", "The values without an axis are for grains of all orientations side by side.", "While one sign of carrier conducts, the coefficient depends on how the relaxation time changes with energy, and not on its length. The second set of values has scattering in proportion to the density of states, which in doped crystals missed measurements by more, nearly always falling short, and sometimes had the wrong sign.", "Doping only moves the Fermi level in the static crystal's bands, which is crude at 10²¹ per cm³. Phonon drag and polarons are left out, and whether the crystal can be so doped or so heated isn't calculated.", "The remaining notes are on the crystal's structure and ground state.", "The gap in r²SCAN is typically 20 to 30% too narrow, by our tests."], "caution": "Some of these results are doubtful; see the notes after them.", "structure": {"origin_choice": 2, "cell": {"a": 5.668, "b": 6.084, "c": 5.526}, "sites": [["Rb", "2a", 0.25, 0.25, 0.1104], ["Na", "4e", 0.25, 0.5187, 0.6343], ["B", "2b", 0.25, 0.75, 0.2133], ["O", "2b", 0.25, 0.75, 0.9639], ["O", "4f", 0.5398, 0.25, 0.655]], "relaxed_in": "r²SCAN", "starting_structure": "a measured one from the Crystallography Open Database"}, "values": {"net_doping_per_cm3": [1e+18, 1e+19, 1e+20, 1e+21], "seebeck_coefficient_microvolt_per_K": {"300 K": [649, 451, 258, 102], "600 K": [747, 549, 352, 169], "900 K": [792, 594, 396, 203]}, "seebeck_coefficient_with_scattering_by_density_of_states_microvolt_per_K": {"300 K": [584, 386, 197, 46], "600 K": [677, 479, 283, 103], "900 K": [731, 533, 335, 145]}, "seebeck_coefficient_by_axis_microvolt_per_K": {"a": {"300 K": [654, 456, 264, 109], "600 K": [758, 560, 364, 181], "900 K": [803, 605, 407, 213]}, "b": {"300 K": [634, 436, 242, 75], "600 K": [712, 514, 316, 127], "900 K": [752, 554, 356, 160]}, "c": {"300 K": [643, 445, 252, 93], "600 K": [732, 534, 337, 151], "900 K": [775, 577, 379, 185]}}, "conductivity_over_relaxation_time_1e18_per_ohm_m_s": {"300 K": [0.011, 0.11, 1.0, 9.0], "600 K": [0.0085, 0.085, 0.84, 7.5], "900 K": [0.0066, 0.066, 0.66, 6.0]}, "conductivity_over_relaxation_time_by_axis_1e18_per_ohm_m_s": {"a": {"300 K": [0.018, 0.18, 1.8, 17], "600 K": [0.016, 0.16, 1.6, 14], "900 K": [0.013, 0.13, 1.3, 12]}, "b": {"300 K": [0.0022, 0.022, 0.21, 1.6], "600 K": [0.0014, 0.014, 0.14, 1.1], "900 K": [0.00094, 0.0094, 0.092, 0.76]}, "c": {"300 K": [0.011, 0.11, 1.1, 9.0], "600 K": [0.0083, 0.083, 0.81, 6.9], "900 K": [0.006, 0.06, 0.59, 5.2]}}, "fermi_level_below_the_valence_band_top_eV": {"300 K": [-0.13, -0.07, -0.01, 0.09], "600 K": [-0.32, -0.2, -0.08, 0.06], "900 K": [-0.55, -0.37, -0.19, 0.01]}, "conductivity_mass_in_electron_masses": {"300 K": [2.7, 2.7, 2.7, 3.1], "600 K": [3.3, 3.3, 3.4, 3.8], "900 K": [4.3, 4.3, 4.3, 4.7]}, "seebeck_mass_in_electron_masses": {"300 K": [3.3, 3.3, 3.4, 3.7], "600 K": [3.6, 3.6, 3.6, 3.6], "900 K": [3.4, 3.4, 3.4, 3.3]}, "highest_power_factor_over_relaxation_time_1e10_W_per_m_K2_s": {"300 K": 9.7, "600 K": 21, "900 K": 25}, "doping_at_that_power_factor_per_cm3": {"300 K": 6e+20, "600 K": 1e+21, "900 K": 1e+21}, "seebeck_coefficient_at_that_power_factor_microvolt_per_K": {"300 K": 132, "600 K": 169, "900 K": 203}, "gap_of_these_bands_eV": 4.85}, "ground_state": {"method": "r²SCAN", "program": "dft", "energy_above_hull_meV_per_atom": 0, "magnetic_order": "none"}, "notes_on_the_results": {"notes": ["The bands are r²SCAN's, corrected by a fit to HSE06's own levels at 39 k-points. Near the edges the fit misses a point that is left out of it by about 1 meV, on average.", "The bands have a gap of 4.85 eV, against a gap of 3.84 eV in r²SCAN with spin–orbit coupling.", "Within 0.3 eV of their top, the valence bands have maxima at the zone-boundary point k = (0, 0, 0.5) (one valley) and at the zone-boundary point k = (0, 0.5, 0.5) (one valley, 0.09 eV lower). Here k is in the reciprocal axes of the conventional cell. Valleys with a barrier of under 15 meV between them count as one.", "The highest power factor is sought among the dopings of 10¹⁷ to 10²¹ per cm³ that give the coefficient the carriers' own sign, and leave the Fermi level within 0.5 eV of the gap. At 600 and 900 K it is still rising at one of those limits."]}, "run_times": {"this_property": ["r²SCAN+SOC single point with band energies, 4 runs (14 atoms, 54 k-points): from 5 s (bands at 8 k-points) to 21 s (bands at 110 k-points) on 16 vCPUs, summing to 47 s.", "Gaussian-process model of a hybrid's correction to the bands, 3 runs: 1 s each on 4 vCPUs (AMD EPYC), summing to 3 s.", "HSE06+SOC single point with band energies, 2 runs (14 atoms, 3×3×3 k-mesh, light settings): 44 s (bands at 18 k-points) and 55 s (bands at 13 k-points) on 16 vCPUs.", "BoltzTraP2, band interpolation and Boltzmann transport (14 atoms, 7 bands, 146 irreducible k-points): 4 s on 4 vCPUs (AMD EPYC).", "BoltzTraP2, band interpolation and search for valleys (14 atoms, 7 bands, 146 irreducible k-points): 2 s on 4 vCPUs (AMD EPYC).", "Together these used 40 vCPU-minutes."]}}